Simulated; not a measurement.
{"formula": "Ag4Au3In", "space_group": "Immm", "property": "optical response and colour of a metal", "method": {"name": "r²SCAN", "program": "dft", "known_error": "In our tests on 21 metals, its reflectance near 633 nm missed the measured one by 4 percentage points in the median, but by 19 to 28 in copper, TiN and AuAl₂, and in an earlier test by 38 in VN."}, "notes": ["The spectrum is that of independent particles, without local fields or spin–orbit coupling. The free electrons' damping isn't calculated, but taken as 0.1 eV. The transitions between bands are smeared by 0.1 eV, and their lifetimes, which would smooth peaks and dips, are left out.", "A reflectance is a flat surface's at normal incidence, and the colour is that of its mirror reflection in daylight. They and ε are means over polarisations. The film is free-standing and has that mean ε, and the sunlight is AM1.5G. The sphere is far smaller than the wavelength, and a value for a range is a mean over photon energy.", "r²SCAN puts the filled d bands of Ag and Au too high, so any transitions from them begin too low, in a true metal by some tenths of an eV.", "The lowest plasmon is taken as the first energy at which ε₁ rises through zero with an ε₂ under 2, or under 5 if that zero is sharp."], "caution": "The crystal's structure or ground state is in some doubt; see the notes after the results.", "structure": {"cell": {"a": 4.079, "b": 4.196, "c": 16.691}, "sites": [["Ag", "4i", 0, 0, 0.2487], ["Ag", "4j", 0.5, 0, 0.1283], ["Au", "2a", 0, 0, 0], ["Au", "4j", 0.5, 0, 0.3728], ["In", "2c", 0.5, 0.5, 0]], "relaxed_in": "r²SCAN", "starting_structure": "a calculated one from the Alexandria database"}, "values": {"unscreened_plasma_energy_of_free_electrons_eV": 7.15, "least_unscreened_plasma_energy_over_polarisations_eV": 6.26, "polarisation_of_plasmon_and_onset": "along a", "lowest_plasmon_eV": null, "interband_onset_eV": null, "reflectance_percent": {"450 nm": 61, "550 nm": 79, "633 nm": 87, "650 nm": 89}, "permittivity_at_633_nm": {"ε1": -16, "ε2": 4.9}, "interband_ε2": {"0.5 eV": 128, "0.75 eV": 62, "1 eV": 24, "1.25 eV": 17, "1.5 eV": 8.4, "2 eV": 4.6, "3 eV": 5.3, "5 eV": 3.8}, "plasmonic_quality_−ε1/ε2_at_633_nm": 3.3, "colour_CIELAB": {"L*": 91, "a*": 0, "b*": 14, "C*": 14}, "sunlight_absorbed_by_an_opaque_piece_percent": 17, "daylight_through_a_10_nm_film_percent": 44, "width_of_hyperbolic_range_eV": 0.0, "absorption_of_a_small_sphere_in_water_um2_per_um3": {"400 to 700 nm": 29, "700 to 1350 nm": 1.2}, "mean_interband_ε2_from_800_to_2500_nm": 39}, "ground_state": {"method": "r²SCAN", "program": "dft", "energy_above_hull_meV_per_atom": 14, "magnetic_order": "none"}, "notes_on_the_results": {"notes": ["The free electrons' plasma energy is 7.15 eV (7.6 along a, 7.5 along b and 6.3 along c). The plasmon is given for light polarised along a, where the crystal conducts best. That polarisation's ε₁ first rises through zero at 6.20 eV, but with an ε₂ of 3.5 that is too damped to count as a plasmon. With such a loss a zero counts only if its width is under a fifth of its energy, and this one's width is more than that energy. That polarisation has no plasmon up to 23 eV.", "Up to 8 eV, the mean ε₂ of the transitions between bands has a local peak of 5.8 at 3.2 eV. For light polarised along a, the ε₂ of the transitions between bands is already over 1 at 0.3 eV, the lowest energy that is looked at, so no onset is given.", "At 633 nm, depending on the polarisation, it reflects 88% along a, 88% along b and 86% along c, a contrast of 2 points.", "The absorption of a small sphere of it in water has no strong, clear peak between 0.5 and 5 eV, but rises to 99 μm² per μm³ by 5 eV. The sphere's plasmon needs ε₁ near −3.5 and a small ε₂.", "From 6.20 eV to 6.77 eV, ε₁ is negative for one polarisation and positive for another. But to count as hyperbolic it has to be larger in size than ε₂ in both, and no such range is 0.05 eV wide. Within that stretch it comes nearest at 6.50 eV, where ε is −0.04 + 3.4i along a, −0.11 + 3.3i along b and 0.11 + 3.2i along c.", "The remaining notes are on the crystal's structure and ground state.", "The crystal's relaxation moved far from the starting structure."]}, "run_times": {"this_property": ["r²SCAN single point with independent-particle optics (8 atoms, 512 k-points, 119 bands, k·p interpolation between the k-points): 2.4 min on 4 vCPUs (AMD EPYC)."]}}